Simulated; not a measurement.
{"step": "AlH2(iPr-amd)* → AlH(iPr-amd)* + H*", "abbreviations": {"iPr-amd": "N,N'-diisopropylacetamidinate, C8H17N2"}, "face": "Ni₂Al₃(10-11)", "about": "Part of a network of reactions for the thermal atomic layer deposition of Ni2Al3 on itself. The slab was cut from the crystal at rev-vdW-DF2's lattice (a = 4.023, c = 4.895 Å), and is 8.5 Å thick, with its lowest 56% of atoms held and Al outermost. In rev-vdW-DF2 it had the lowest surface energy of 27 endings of 9 low-index faces that aren't polar, each in its smallest cell, at chemical potentials midway between those of the film's equilibria with its two neighbouring solids. In rev-vdW-DF2's tests of this slab with Cl, CO and an adatom, a finer k-mesh than the energies' moved an energy of adsorption by up to 0.01 eV (0.9%), a wider cell (where the site was the same) by 0.01 eV (0.9%), and more held layers by 0.04 eV (2.9%), where the percentages are of those energies' mean size.", "method": "Plane-wave PAW DFT in our DFT code. rev-vdW-DF2 made the structures and vibrations, from starts that learned potentials proposed, and r²SCAN+rVV10, optB88-vdW and RPBE are single points on those structures. optB88-vdW is close kin to rev-vdW-DF2, so their agreement shows little, and RPBE has no dispersion, so it binds large fragments too weakly. A star marks what is adsorbed. Each fragment is alone in its cell on a clean face, where a film that grows is crowded and rough. Energies are electronic, with no zero-point energy unless they say so. The slab is Al96Ni48, with its lowest 80 atoms held, in a cell of 1.93 nm² by 27.5 Å, with a dipole correction. Its k-mesh is 2×2 shifted for structures and 3×3 for energies, which are extrapolated from a Gaussian smearing of 0.2 eV. Each energy had a search for lower electronic states. rev-vdW-DF2's also tested for a magnet, and the other methods have spin only where it found one. Wavenumbers are with the slab held still, so by the reduced mass the stretch of a bond to one of its atoms is too low, by up to about half where that atom is much the lighter. Reactants and products are each at their lowest found, and apart, from runs that aren't among those timed here. Free molecules and solids were relaxed in rev-vdW-DF2 too, in cells and meshes of their own, and each method has one cutoff for them and the slab. Atoms count as bonded within 1.22 times the sum of their covalent radii plus 0.1 Å, and hollows of different stacking aren't told apart.", "search": "The learned potential PET-MAD began 18 scans and 40 guesses with the bonds half made, and refined the lowest, which it also tried at 24 other places. Another learned potential climbed from 32 copies of the lowest tops. DFT tried 3 of the lowest paths, and a lower one may exist. Moves between sites and conformers are taken to be faster than the step. One calculator jumped between all these structures, which is the likely cause of any warning on its trajectory's energy.", "known_errors": ["Against 15 barriers of small molecules on Ru, Rh, Ir and NiAl, derived from measurements (three are those of functionals that match molecular beams, one of them RPBE), the mean absolute error was 0.41 eV (46% of the mean size) in rev-vdW-DF2, 0.50 (55%) in r²SCAN+rVV10, 0.35 (39%) in optB88-vdW and 0.16 (18%) in RPBE. On average rev-vdW-DF2 put the 7 from the gas 0.56 eV (77%) too low, the 5 splittings on the surface 0.29 eV (31%) too low and the 3 recombinations 0.28 eV (22%) too high. In rev-vdW-DF2, 29 differences between them of over 0.2 eV (0.87 on average) were 58% off, and 86% had the right sign. So rev-vdW-DF2 missed our pass mark (0.2 eV and 25%, with differences under 50% off and 85% right in sign). RPBE met it. Trends between faces are barely tested. No measured case had a halogen, a precursor or a large ligand, or was on Mo or a silicide.", "In all 26 whole reactions that were checked against tabulated enthalpies (of metal halides, carbonyls and RuO₄), all four methods put the way from the gaseous precursor to the film too far uphill, by a mean 1.6 to 1.9 eV a molecule (47% to 57% of the mean size). Their spread doesn't show this error, and how it's shared among the steps is unknown.", "A random 162 steps were searched again on PET-MAD alone, about three times as hard and from another seed. In rev-vdW-DF2 its top was over 0.1 eV lower (about 14% of a typical barrier) in 24, and that much higher in 11. Only 10 of the lower ones were converged saddles that lead to the products, and those were at most 0.5 eV lower.", "As a test of the program alone, VASP made r²SCAN+rVV10 single points on the same structures for 1099 steps of smaller fragments without spin. Its barriers differed from our DFT code's by a mean 0.004 eV (0.6% of their mean size), and by at most 0.03."], "outcome": "The top is a saddle that was converged on DFT's forces, with a negative curvature along its mode. DFT relaxations from its two sides gave the structures before and after it. Those could stop at 0.05 eV/Å, so either may be a shelf and no true minimum.", "top_above_the_reactants_eV": {"rev-vdW-DF2": 0.47, "r²SCAN+rVV10": 0.51, "optB88-vdW": 0.52, "RPBE": -0.53, "range": "1.05 eV, 207% of their mean size (0.05 eV without RPBE)"}, "top_above_the_free_molecule_eV": {"rev-vdW-DF2": -1.66, "r²SCAN+rVV10": -1.81, "optB88-vdW": -1.75, "RPBE": -0.73, "range": "1.08 eV, 73% of their mean size (0.15 eV without RPBE)", "signs": "agree"}, "reaction_energy_eV": {"rev-vdW-DF2": -0.5, "r²SCAN+rVV10": -0.49, "optB88-vdW": -0.5, "RPBE": -0.5, "range": "0.01 eV, 2% of their mean size (0.01 eV without RPBE)", "signs": "agree"}, "rates": {"about": "By transition-state theory, at kT/h over the highest in free energy of the top and the two sides, with no tunnelling, diffusion or count of equivalent paths. Where two fragments meet, a constant is per site, and is to be multiplied by both coverages. The adsorbate's atoms vibrate harmonically on a rigid slab, with imaginary modes and those under 50 cm⁻¹ raised to that, which understates the entropy of what is loosely bound.", "°C": [200, 300, 400], "forward": {"rev-vdW-DF2_zero_point_change_to_the_top_eV": -0.02, "rev-vdW-DF2_prefactor_over_the_top_at_300_°C_per_s": "8.1e+14", "log10_rate_constant_per_s": {"rev-vdW-DF2": [10.0, 10.9, 11.6], "r²SCAN+rVV10": [9.6, 10.6, 11.3], "optB88-vdW": [9.5, 10.5, 11.2], "RPBE": [13.0, 13.1, 13.1], "range": [3.5, 2.6, 1.9], "range_without_RPBE": [0.5, 0.4, 0.4]}}, "backward": {"rev-vdW-DF2_zero_point_change_to_the_top_eV": 0.03, "rev-vdW-DF2_prefactor_over_the_top_at_300_°C_per_s": "6.4e+14", "log10_rate_constant_per_s": {"rev-vdW-DF2": [4.0, 6.0, 7.3], "r²SCAN+rVV10": [3.8, 5.8, 7.1], "optB88-vdW": [3.6, 5.6, 7.0], "RPBE": [7.0, 8.1, 8.8], "range": [3.4, 2.5, 1.8], "range_without_RPBE": [0.4, 0.4, 0.3]}}, "from_the_gas": {"about": "Of an ideal gas that is trapped at every collision, and then either leaves or takes this step, on 15 sites a nm².", "collisions_per_site_and_s_at_10_Pa": [6200.0, 5600.0, 5200.0], "log10_chance_per_collision": {"rev-vdW-DF2": [0.0, 0.0, 0.0], "r²SCAN+rVV10": [0.0, 0.0, 0.0], "optB88-vdW": [0.0, 0.0, 0.0], "RPBE": [-6.3, -6.5, -6.5], "range": [6.3, 6.5, 6.5], "range_without_RPBE": [0.0, 0.0, 0.0]}}}, "in_rev-vdW-DF2": {"apart": {"AlH2(iPr-amd)*": "Al to 1 Al; C to 1 Al; N to 1 Al (×2); H to 1 Al", "AlH(iPr-amd)*": "Al to 3 Al; C to 1 Al; N to 1 Al (×2)", "H*": "H to 1 Al"}, "along_the_path": {"before": {"eV_against_the_top_on_the_structures_mesh": -0.02, "parting_Al1–H30_Å": 1.95, "bonded": "Al to 3 Al; H to 1 Al (×2)"}, "top": {"eV_against_the_top_on_the_structures_mesh": 0.0, "parting_Al1–H30_Å": 2.36, "bonded": "Al to 2 Al; H to 1 Al (×2)"}, "after": {"eV_against_the_top_on_the_structures_mesh": -0.14, "parting_Al1–H30_Å": 4.12, "bonded": "Al to 3 Al; H to 1 Al (×2)"}}, "at_the_top": {"bonds_to_the_slab_Å": {"Al1–Al(s)": [2.54, 2.85], "H29–Al(s)": [1.78], "H30–Al(s)": [1.66]}, "own_bonds_Å": {"Al1–C6": 2.37, "C2–C6": 1.5, "Al1–N7": 1.93, "C6–N7": 1.35, "N7–C8": 1.46, "C8–C10": 1.53, "C8–C14": 1.53, "Al1–N18": 1.95, "C6–N18": 1.33, "N18–C19": 1.46, "C19–C21": 1.53, "C19–C25": 1.53, "Al1–H29": 1.78}, "bader_charge_e": -1.19, "bader_charges_e": {"Al1": 1.28, "C2": 0.02, "C6": 0.98, "N7": -1.36, "C8": 0.39, "C10": 0.02, "C14": 0.02, "N18": -1.36, "C19": 0.38, "C21": 0.02, "C25": 0.02}, "work_function_eV": {"clean": 3.88, "with_it": 3.2}, "largest_move_of_a_slab_atom_Å": 0.31, "wavenumbers_cm-1": "25i 25 29 49 55 59 76 88 104 118 157 173 201 216 226 228 243 250 268 280 371 401 407 419 431 464 484 504 534 545 568 668 785 820 863 896 898 913 921 922 1002 1010 1072 1108 1116 1122 1125 1148 1159 1234 1253 1299 1311 1331 1341 1344 1345 1348 1364 1366 1413 1423 1428 1431 1437 1441 1443 1443 1449 1455 1458 1507 1585 2850 2920 2929 2934 2942 2944 2959 2997 3004 3004 3006 3009 3010 3012 3012 3016 3090", "structure_Å": "Al1 0.00 0.00 2.30; C2 -1.02 0.16 6.03; H3 -2.01 -0.26 6.22; H4 -0.28 -0.34 6.67; H5 -1.03 1.22 6.31; C6 -0.63 0.02 4.58; N7 0.55 0.45 4.09; C8 1.55 1.20 4.85; H9 1.26 1.21 5.91; C10 1.61 2.65 4.36; H11 2.35 3.23 4.93; H12 0.63 3.14 4.46; H13 1.90 2.68 3.29; C14 2.91 0.51 4.74; H15 3.25 0.48 3.69; H16 3.67 1.05 5.33; H17 2.86 -0.52 5.11; N18 -1.37 -0.51 3.60; C19 -2.67 -1.16 3.67; H20 -2.85 -1.49 2.63; C21 -3.81 -0.21 4.02; H22 -4.78 -0.72 3.89; H23 -3.76 0.15 5.06; H24 -3.80 0.67 3.36; C25 -2.66 -2.44 4.52; H26 -2.55 -2.23 5.60; H27 -3.60 -2.99 4.38; H28 -1.83 -3.09 4.21; H29 0.51 -1.63 1.81; H30 2.15 0.81 1.76; Al(s) -0.47 0.91 -0.02; Al(s) 0.03 -1.81 0.10; Al(s) 2.24 1.32 0.19"}}, "notes": ["Whatever has over nine atoms other than H is in a wider cell than the rest. Each energy is taken against its own cell's clean slab.", "No barrier was sought between the gas and its adsorbed state.", "In RPBE the top lies below the reactants or the products, so the barrier is only the rise to the higher of those."], "run_times": ["a search for a fragment's poses with the learned potential PET-MAD (174 atoms): 2,112 s on 16 vCPUs (AMD EPYC).", "a search for a step's saddles with the learned potential PET-MAD (174 atoms): 2,100 s on 16 vCPUs (AMD EPYC).", "rev-vdW-DF2 search for a saddle and its ends in our DFT code, with the learned potential PET-MAD choosing the steps, 2 runs (174 atoms): 483 to 5,513 s each on 16 vCPUs (AMD EPYC, Intel Xeon).", "rev-vdW-DF2 relaxation of a slab in our DFT code (144 atoms): 128 s on 16 vCPUs (Intel Xeon).", "rev-vdW-DF2 single point on a slab in our DFT code, with a search for lower electronic states, 2 runs (144 atoms): 99 to 707 s each on 16 vCPUs (AMD EPYC, Intel Xeon).", "r²SCAN+rVV10 single point on a slab in our DFT code, with a search for lower electronic states, 2 runs (144 to 174 atoms): 324 to 380 s each on 16 vCPUs (AMD EPYC, Intel Xeon).", "optB88-vdW single point on a slab in our DFT code, with a search for lower electronic states, 2 runs (144 to 174 atoms): 102 to 156 s each on 16 vCPUs (AMD EPYC).", "RPBE single point on a slab in our DFT code, with a search for lower electronic states, 2 runs (144 to 174 atoms): 76 to 108 s each on 16 vCPUs (AMD EPYC).", "searches for saddles and their ends with a learned potential, and not DFT (174 atoms): 12 s on one shared H100.", "a run of our DFT code that needed more memory (174 atoms): 420 s on 16 vCPUs (AMD EPYC).", "rev-vdW-DF2 single point on a slab in our DFT code, with a search for lower electronic states (174 atoms): 245 s on 32 vCPUs (AMD EPYC).", "rev-vdW-DF2 force constants of an adsorbate by finite differences in our DFT code, 5 runs (174 atoms): 1,474 to 2,943 s each on 16 vCPUs (AMD EPYC, Intel Xeon)."]}